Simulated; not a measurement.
{"series": "A molecule breaks one of its bonds on a bare surface (the etchant: XeF₂)", "what_changes": "the surface and its site", "about": "These values are gathered from the members' own records, and the series may have further members that aren't given here. A pair of members is compared in the methods that have both. The methods disagree on it if two put it in opposite orders, each by more than any stated margin, and it's otherwise too close to tell if one is within that margin. Signs are counted likewise. A percentage is null where the mean size is within the margin. Agreement between methods doesn't show that they're right.", "quantities": [{"quantity": "the largest rise on the whole way from the reactants to the products, any desorption included, in eV", "methods_and_checks": ["Plane-wave PAW DFT on slabs in VASP 6.6.1, with no zero-point terms. A learned potential proposed the structures, r²SCAN+rVV10 converged them, and any other method is a single point on those. This sort of step hasn't been checked against measurements. Where 17 saddles from the same search were set against experiments, mostly for small molecules on silicon and metals, r²SCAN+rVV10's energy from the gas was off by 0.38 eV on average (70% of their mean size), and too low in 16. These checks, and any counts of repeated searches, are from calculations in our DFT code, another code. The quickest 26 of 28 steps that were searched afresh in both codes had the same sort of outcome, though in one a search found only a part of the path. Their r²SCAN+rVV10 barriers and other energies differed by a mean 0.018 eV (under 2%), and by at most 0.05 eV but for two reaction energies (0.13 and 0.28 eV), whose searches probably found different products. The other 2 weren't compared. RPBE has no dispersion term, so can put a state that dispersion binds, as it does a large adsorbed molecule, far too high. The methods' agreement is therefore also counted without it."], "members": [{"member": "a free monolayer of MoS₂, with one top S in 16 missing", "note": "No saddle was found.", "r²SCAN+rVV10": 0.0}, {"member": "bare GaAs(110)", "note": "No saddle was found.", "r²SCAN+rVV10": 0.0}, {"member": "bare GaSb(110)", "note": "No saddle was found.", "r²SCAN+rVV10": 0.0}, {"member": "bare Ge(100), with buckled dimers (p(2×2))", "note": "No saddle was found. Its own record lists a doubt.", "r²SCAN+rVV10": 0.0}, {"member": "bare Ge(111), with adatoms and rest atoms (2×2)", "note": "No saddle was found, and the barrier is unknown."}, {"member": "bare In₀.₅Ga₀.₅As(110)", "note": "No saddle was found. Its own record lists a doubt.", "r²SCAN+rVV10": 0.0}, {"member": "bare Si(100), with buckled dimers (p(2×2))", "note": "No saddle was found. Its own record lists a doubt.", "r²SCAN+rVV10": 0.0}, {"member": "bare Si₀.₅Ge₀.₅(100), with buckled dimers (p(2×2))", "note": "No saddle was found. Its own record lists a doubt.", "r²SCAN+rVV10": 0.0}, {"member": "bare diamond(100), with symmetric dimers (2×1)", "note": "Its own record lists a doubt. Its path leads to F (on 1 C) + XeF (on 1 C), in a form 0.66 eV above the lowest product found in r²SCAN+rVV10. The barrier to that one wasn't calculated.", "r²SCAN+rVV10": 0.11, "HSE06-D3(BJ)": 0.27, "rev-vdW-DF2": 0.05, "RPBE": 0.21}]}, {"quantity": "the reaction energy, in eV", "methods_and_checks": ["Plane-wave PAW DFT on slabs in VASP 6.6.1, with no zero-point terms. A learned potential proposed the structures, r²SCAN+rVV10 converged them, and any other method is a single point on those. This sort of step hasn't been checked against measurements. Where 17 saddles from the same search were set against experiments, mostly for small molecules on silicon and metals, r²SCAN+rVV10's energy from the gas was off by 0.38 eV on average (70% of their mean size), and too low in 16. These checks, and any counts of repeated searches, are from calculations in our DFT code, another code. The quickest 26 of 28 steps that were searched afresh in both codes had the same sort of outcome, though in one a search found only a part of the path. Their r²SCAN+rVV10 barriers and other energies differed by a mean 0.018 eV (under 2%), and by at most 0.05 eV but for two reaction energies (0.13 and 0.28 eV), whose searches probably found different products. The other 2 weren't compared. RPBE has no dispersion term, so can put a state that dispersion binds, as it does a large adsorbed molecule, far too high. The methods' agreement is therefore also counted without it. A member's note names its product. In a plain one just one of the gas's bonds has parted, no halogen has taken the site of one of the surface's anions, and no two of those have bonded. A product that has reacted further can lie far lower, and so doesn't compare with plain ones."], "members": [{"member": "a free monolayer of MoS₂, with one top S in 16 missing", "note": "Its path ends as F (on 3 Mo) + XeF (near the surface, with no covalent bond to it).", "r²SCAN+rVV10": -2.22, "HSE06-D3(BJ)": -2.17, "rev-vdW-DF2": -1.87, "RPBE": -1.23}, {"member": "bare GaAs(110)", "note": "The value isn't for a plain product, since two of the gas's bonds have parted. A separate search gave no usable product with just one of the gas's bonds parted. Its path ends as 2 F (each on 1 Ga) + Xe (near the surface, with no covalent bond to it). It's to the lowest product found, which is at another bond or site than the path. The path's own is -4.52 eV in r²SCAN+rVV10. The lowest product found with the same fragments as the path's end is F (on 1 As) + F (on 1 Ga) + Xe (near the surface, with no covalent bond to it).", "r²SCAN+rVV10": -5.04, "HSE06-D3(BJ)": -5.18, "rev-vdW-DF2": -4.62, "RPBE": -4.07}, {"member": "bare GaSb(110)", "note": "The value isn't for a plain product, since two of the gas's bonds have parted. A separate search gave no usable product with just one of the gas's bonds parted. Its path ends as 2 F (each on 1 Ga) + Xe (near the surface, with no covalent bond to it).", "r²SCAN+rVV10": -5.12, "HSE06-D3(BJ)": -5.12, "rev-vdW-DF2": -4.8, "RPBE": -4.26}, {"member": "bare Ge(100), with buckled dimers (p(2×2))", "note": "Its own record lists a doubt. Its path ends as 2 F (each on 1 Ge) + Xe (near the surface, with no covalent bond to it). That has reacted further, for -6.14 eV in r²SCAN+rVV10, and the value is to the lowest product found that hasn't. The lowest product found with no other bond of the gas parted is F (on 1 Ge) + XeF (on 1 Ge).", "r²SCAN+rVV10": -3.22, "HSE06-D3(BJ)": -3.25, "rev-vdW-DF2": -2.91, "RPBE": -2.48}, {"member": "bare Ge(111), with adatoms and rest atoms (2×2)", "note": "Its own record lists a doubt. Its path ends as 2 F (each on 1 Ge) + Xe (near the surface, with no covalent bond to it). That has reacted further, for -5.22 eV in r²SCAN+rVV10, and the value is to the lowest product found that hasn't. The lowest product found with no other bond of the gas parted is F (on 1 Ge) + XeF (on 1 Ge), with the surface's Ge54–Ge74 parted.", "r²SCAN+rVV10": -2.92, "HSE06-D3(BJ)": -3.0, "rev-vdW-DF2": -2.51, "RPBE": -2.16}, {"member": "bare In₀.₅Ga₀.₅As(110)", "note": "Its own record lists a doubt. Its path ends as F (on 1 Ga) + XeF (near the surface, with no covalent bond to it).", "r²SCAN+rVV10": -1.32, "HSE06-D3(BJ)": -1.31, "rev-vdW-DF2": -1.04, "RPBE": -0.85}, {"member": "bare Si(100), with buckled dimers (p(2×2))", "note": "Its own record lists a doubt. Its path ends as 2 F (each on 1 Si) + Xe (near the surface, with no covalent bond to it). That has reacted further, for -8.44 eV in r²SCAN+rVV10, and the value is to the lowest product found that hasn't. The lowest product found with no other bond of the gas parted is F (on 1 Si) + XeF (on 1 Si).", "r²SCAN+rVV10": -4.51, "HSE06-D3(BJ)": -4.5, "rev-vdW-DF2": -4.17, "RPBE": -3.75}, {"member": "bare Si₀.₅Ge₀.₅(100), with buckled dimers (p(2×2))", "note": "Its own record lists a doubt. Its path ends as F (on 1 Si) + XeF (on 1 Ge).", "r²SCAN+rVV10": -4.16, "HSE06-D3(BJ)": -4.17, "rev-vdW-DF2": -3.76, "RPBE": -3.39}, {"member": "bare diamond(100), with symmetric dimers (2×1)", "note": "Its own record lists a doubt. Its path ends as F (on 1 C) + XeF (on 1 C). It's to the lowest product found, which is at another bond or site than the path. The path's own is -2.84 eV in r²SCAN+rVV10. The lowest product found with no other bond of the gas parted is another form of F (on 1 C) + XeF (on 1 C).", "r²SCAN+rVV10": -3.5, "HSE06-D3(BJ)": -3.57, "rev-vdW-DF2": -3.24, "RPBE": -2.49}], "agreement": {"margin": 0.03, "all methods but RPBE": {"on_each_member's_sign": {"agree": 9, "disagree": 0}, "on_each_pair's_order": {"agree": 35, "disagree": 1}}, "all methods": {"on_each_member's_sign": {"agree": 9, "disagree": 0}, "on_each_pair's_order": {"agree": 34, "disagree": 1, "too_close_to_tell": 1}}, "HSE06-D3(BJ) against r²SCAN+rVV10": {"on_each_member's_sign": {"agree": 9, "disagree": 0}, "on_each_pair's_order": {"agree": 35, "disagree": 1}, "mean_difference": -0.0289, "mean_absolute_difference_as_percent_of_the_mean_size": 1.2, "mean_absolute_difference_in_changes_between_members_as_percent_of_their_mean_size": 4.4}, "rev-vdW-DF2 against r²SCAN+rVV10": {"on_each_member's_sign": {"agree": 9, "disagree": 0}, "on_each_pair's_order": {"agree": 36, "disagree": 0}, "mean_difference": 0.343, "mean_absolute_difference_as_percent_of_the_mean_size": 9.7, "mean_absolute_difference_in_changes_between_members_as_percent_of_their_mean_size": 4.5}, "RPBE against r²SCAN+rVV10": {"on_each_member's_sign": {"agree": 9, "disagree": 0}, "on_each_pair's_order": {"agree": 35, "disagree": 0, "too_close_to_tell": 1}, "mean_difference": 0.814, "mean_absolute_difference_as_percent_of_the_mean_size": 22.9, "mean_absolute_difference_in_changes_between_members_as_percent_of_their_mean_size": 12.3}}}, {"quantity": "the adsorption energy, in eV", "methods_and_checks": ["Plane-wave PAW DFT on slabs in VASP 6.6.1, with no zero-point terms. A learned potential proposed the structures, r²SCAN+rVV10 converged them, and any other method is a single point on those. This sort of step hasn't been checked against measurements. Where 17 saddles from the same search were set against experiments, mostly for small molecules on silicon and metals, r²SCAN+rVV10's energy from the gas was off by 0.38 eV on average (70% of their mean size), and too low in 16. These checks, and any counts of repeated searches, are from calculations in our DFT code, another code. The quickest 26 of 28 steps that were searched afresh in both codes had the same sort of outcome, though in one a search found only a part of the path. Their r²SCAN+rVV10 barriers and other energies differed by a mean 0.018 eV (under 2%), and by at most 0.05 eV but for two reaction energies (0.13 and 0.28 eV), whose searches probably found different products. The other 2 weren't compared. RPBE has no dispersion term, so can put a state that dispersion binds, as it does a large adsorbed molecule, far too high. The methods' agreement is therefore also counted without it."], "members": [{"member": "bare Ge(111), with adatoms and rest atoms (2×2)", "note": "Its own record lists a doubt.", "r²SCAN+rVV10": -0.37, "HSE06-D3(BJ)": -0.39, "rev-vdW-DF2": -0.37, "RPBE": 0.16}, {"member": "bare diamond(100), with symmetric dimers (2×1)", "note": "Its own record lists a doubt.", "r²SCAN+rVV10": -0.38, "HSE06-D3(BJ)": -0.32, "rev-vdW-DF2": -0.32, "RPBE": 0.21}], "agreement": {"margin": 0.03, "all methods but RPBE": {"on_each_member's_sign": {"agree": 2, "disagree": 0}, "on_each_pair's_order": {"agree": 0, "disagree": 0, "too_close_to_tell": 1}}, "all methods": {"on_each_member's_sign": {"agree": 0, "disagree": 2}, "on_each_pair's_order": {"agree": 0, "disagree": 0, "too_close_to_tell": 1}}, "HSE06-D3(BJ) against r²SCAN+rVV10": {"on_each_member's_sign": {"agree": 2, "disagree": 0}, "on_each_pair's_order": {"agree": 0, "disagree": 0, "too_close_to_tell": 1}, "mean_difference": 0.02, "mean_absolute_difference_as_percent_of_the_mean_size": 10.7, "mean_absolute_difference_in_changes_between_members_as_percent_of_their_mean_size": null}, "rev-vdW-DF2 against r²SCAN+rVV10": {"on_each_member's_sign": {"agree": 2, "disagree": 0}, "on_each_pair's_order": {"agree": 0, "disagree": 0, "too_close_to_tell": 1}, "mean_difference": 0.03, "mean_absolute_difference_as_percent_of_the_mean_size": 8.0, "mean_absolute_difference_in_changes_between_members_as_percent_of_their_mean_size": null}, "RPBE against r²SCAN+rVV10": {"on_each_member's_sign": {"agree": 0, "disagree": 2}, "on_each_pair's_order": {"agree": 0, "disagree": 0, "too_close_to_tell": 1}, "mean_difference": 0.56, "mean_absolute_difference_as_percent_of_the_mean_size": 149.3, "mean_absolute_difference_in_changes_between_members_as_percent_of_their_mean_size": null}}}]}